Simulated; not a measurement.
{"formula": "Mg3Ni2In", "space_group": "Fd-3m", "property": "optical response and colour of a metal", "method": {"name": "r²SCAN", "program": "dft", "known_error": "In our tests on 21 metals, its reflectance near 633 nm missed the measured one by 4 percentage points in the median, but by 19 to 28 in copper, TiN and AuAl₂, and in an earlier test by 38 in VN."}, "notes": ["The spectrum is that of independent particles, without local fields or spin–orbit coupling. The free electrons' damping isn't calculated, but taken as 0.1 eV. The transitions between bands are smeared by 0.1 eV, and their lifetimes, which would smooth peaks and dips, are left out.", "A reflectance is a flat surface's at normal incidence, and the colour is that of its mirror reflection in daylight. They and ε are means over polarisations. The film is free-standing and has that mean ε, and the sunlight is AM1.5G. The sphere is far smaller than the wavelength, and a value for a range is a mean over photon energy. The dip is the lowest clear local minimum from 390 to 750 nm, and its place is only rough.", "The lowest plasmon is taken as the first energy at which ε₁ rises through zero with an ε₂ under 2, or under 5 if that zero is sharp. The strongest peak of energy loss can lie far higher. Over 8 eV ε₁ often grazes zero, so the plasmon can be many eV wide, and another zero could have counted. Its energy hasn't been tested against measurement."], "values": {"unscreened_plasma_energy_of_free_electrons_eV": 4.12, "lowest_plasmon_eV": 12.43, "interband_onset_eV": null, "reflectance_percent": {"450 nm": 62, "550 nm": 67, "633 nm": 68, "650 nm": 69}, "permittivity_at_633_nm": {"ε1": -13, "ε2": 25}, "dip_in_reflectance": {"wavelength_nm": 480, "reflectance_percent": 57}, "interband_ε2": {"0.5 eV": 64, "0.75 eV": 27, "1 eV": 28, "1.25 eV": 31, "1.5 eV": 38, "2 eV": 24, "3 eV": 13, "5 eV": 4.0}, "plasmonic_quality_−ε1/ε2_at_633_nm": 0.53, "colour_CIELAB": {"L*": 85, "a*": 3, "b*": 4, "C*": 5}, "sunlight_absorbed_by_an_opaque_piece_percent": 33, "daylight_through_a_10_nm_film_percent": 22, "absorption_of_a_small_sphere_in_water_um2_per_um3": {"400 to 700 nm": 14, "700 to 1350 nm": 4.1}, "mean_interband_ε2_from_800_to_2500_nm": 33}, "structure": {"origin_choice": 2, "cell": {"a": 11.78}, "sites": [["Mg", "48f", 0.4333, 0.125, 0.125], ["Ni", "32e", 0.2106, 0.2106, 0.2106], ["In", "16c", 0, 0, 0]], "relaxed_in": "r²SCAN", "starting_structure": "a guess, made by putting other elements into another crystal's structure, and relaxing or resizing it with learned potentials"}, "ground_state": {"method": "r²SCAN", "program": "dft", "energy_above_hull_meV_per_atom": 3, "magnetic_order": "none"}, "notes_on_the_results": {"notes": ["The mean ε₁ first rises through zero at 1.28 eV, but with an ε₂ of 32 that is too damped to count as a plasmon. The lowest zero that is sharp, or has little loss, is the plasmon at 12.43 eV.", "Up to 8 eV, the mean ε₂ of the transitions between bands has a local peak of 39 at 1.6 eV. It is already over 1 at 0.3 eV, the lowest energy that is looked at, so no onset is given. A clear window, in which it stays under 1 just above the plasmon, is looked for only where the plasmon lies under 5 eV.", "The absorption of a small sphere of it in water has no strong, clear peak between 0.5 and 5 eV, but rises to 133 μm² per μm³ by 5 eV. The sphere's plasmon needs ε₁ near −3.5 and a small ε₂."]}, "run_times": {"this_property": ["r²SCAN single point with independent-particle optics (24 atoms, 6×6×6 k-mesh, 323 bands, k·p interpolation between the k-points): 4.0 min on 4 vCPUs (Intel Xeon)."]}}